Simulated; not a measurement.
{"material": "amorphous SiO₂/largely crystalline HfO₂ with an oxide layer of 50% Ca and 50% Y", "family": "dipole layers between amorphous silica and largely crystalline hafnia", "design": {"dopant": "Ca", "codopant": "Y", "share": 50}, "added_cations_1e14_per_cm2": {"Ca": 3.63, "Y": 3.63}, "method": "Learned potentials made this structure. NEP89 quenched the two films, and PET-MAD relaxed them, and then, with every mass set to 25 u, melted the middle of the stack at 5000 K, held it at 3200 K for 4.5 ps, cooled it to 1400 K in 9 ps and then to 100 K, and relaxed it. r²SCAN at 500 eV (PAW, Γ point, dipole correction) then relaxed it for up to 12 steps, towards 0.12 eV/Å. Atoms tagged 0 stayed where the potentials put them, and those tagged 2 moved as one body. The undoped stacks' and crystalline oxides' values were calculated beforehand in the DFT code, with the same PAW files. A threshold shift is the vacuum step of a blank, which is the same stack with a layer of HfO₂, less this stack's.", "check_against_measurements": "This method missed its check: for six elements, differences between mean shifts were 0.32 V off, where 0.25 was allowed and predicting no change gives 0.44. That supports a large change's direction, and not its size. The other quantities are unchecked. No measured shift was compared for Ca. Measured with Y alone, in other stacks: −0.14 V for 0.1 nm of its oxide, and −0.22 V for 0.7 nm (Zheng et al., IEEE Transactions on Electron Devices, 2022).", "limits": "There is no silicon channel, gate metal or fixed charge, and the layer was put at the interface by hand. The potentials have no explicit long-range electrostatics. PET-MAD's energies favour large dipoles more than r²SCAN's do, so it probably exaggerates differences between layers. The slab's free faces can set its gap. The melt's height is fixed by an assumed volume for each oxide, which the added thickness mostly repeats.", "note": "This is one small glass. Its step scatters from glass to glass by 0.6 to 1.2 V, depending on the layer, so only the mean of many is a prediction. A state's shares are as the DFT code divides it among the atoms, and another division would give other shares.", "zero_of_the_shifts": "The blank only adds HfO₂ to HfO₂, which should shift nothing, yet its vacuum step lies 0.26 ± 0.05 V from that of the stack with no layer, for an unknown cause. So the zero of these shifts is unsure by about that much, and those from the blank were mostly more negative than the measured ones.", "threshold_shift_of_all_cells_V": {"mean": -0.735, "standard_error": 0.08, "cells": 128, "mean_from_the_stack_with_no_layer": -0.47}, "r2SCAN": {"vacuum_step_hafnia_less_silica_eV": 0.4, "slab_gap_eV": 3.677, "highest_filled_state_shares": {"O": 0.95, "Si": 0.0, "Hf": 0.02, "Y": 0.01, "Ca": 0.01}, "lowest_empty_state_shares": {"O": 0.68, "Si": 0.25, "Hf": 0.01, "Y": 0.01, "Ca": 0.05}, "threshold_shift_V": -2.077, "largest_force_left_eV_per_angstrom": 0.09, "dopants": {"Ca": {"effective_coordination_number": 4.54, "oxygen_bond_angstrom": 2.325, "share_of_its_oxygens_on_Si": 0.76, "share_of_its_oxygens_on_Hf": 0.41}, "Y": {"effective_coordination_number": 5.63, "oxygen_bond_angstrom": 2.277, "share_of_its_oxygens_on_Si": 0.32, "share_of_its_oxygens_on_Hf": 0.74}}, "Si_O_Si_bridges": 41, "oxygens_on_one_Si": 14, "O_O_bonds": 0}, "structure_from_the_learned_potentials": {"cell_angstrom": [10.5, 10.5, 29.0], "elements": "O O O O Si O O Si Si Si O O Si O O O O Si Si O O O O O Si Si O Si O O O O O Si Si Si O Si Si Si Si O O O O O O Si O O O O O O O O O O Si Si Si O O Si O O Si O O O Si O O O Hf O O Hf O O O Hf O O Hf O Hf Hf O O O O Hf Hf Hf O O O Hf Hf O O O O O O O Hf Hf Hf Hf O O Hf Hf O O O O Hf O O Hf Hf O Hf O Hf O O O Hf O O O O O O Hf O O O O O O Y O Y O Y O O O O Ca O Ca O O Ca Y Ca", "tags": "010010111110011101101110100110101000000001110010011010100001000001101110212112121222212221121112211222222211111112221111121121121212121222221211111111111111111111", "positions_angstrom": [[6.782, 2.084, 7.459], [0.358, 9.181, 12.559], [2.41, 1.189, 8.257], [6.141, 0.869, 5.22], [9.284, 9.004, 12.4], [6.708, 7.78, 6.488], [4.329, 7.444, 11.642], [8.844, 1.445, 11.758], [10.41, 5.273, 9.774], [4.273, 8.046, 13.23], [3.801, 4.8, 12.4], [4.824, 8.987, 5.34], [7.979, 6.825, 6.906], [4.87, 2.499, 11.841], [5.132, 5.751, 9.869], [6.728, 7.61, 10.196], [10.348, 5.186, 8.141], [2.424, 0.472, 9.685], [8.297, 7.36, 9.856], [9.706, 1.882, 7.862], [8.52, 8.386, 13.677], [0.897, 6.278, 10.454], [9.081, 8.352, 10.875], [5.014, 4.557, 7.656], [5.185, 1.041, 11.107], [10.426, 5.354, 6.526], [1.465, 5.712, 6.074], [0.787, 2.541, 11.214], [2.086, 9.377, 9.366], [2.702, 5.34, 8.352], [0.085, 3.726, 10.339], [10.083, 3.88, 5.969], [1.194, 1.193, 10.4], [9.359, 0.531, 8.696], [7.016, 2.098, 5.846], [4.957, 0.007, 5.948], [5.346, 5.989, 5.398], [6.513, 0.741, 8.316], [1.21, 9.049, 7.98], [5.143, 7.518, 6.008], [9.977, 2.309, 6.315], [2.108, 5.386, 15.3], [5.98, 0.149, 12.089], [2.16, 2.942, 11.937], [9.336, 6.486, 6.03], [7.905, 10.429, 8.335], [3.747, 0.48, 10.57], [2.366, 6.455, 7.225], [0.948, 1.643, 5.98], [0.012, 5.522, 17.606], [6.037, 1.34, 9.737], [7.331, 5.355, 7.095], [6.527, 5.788, 12.076], [8.602, 1.874, 5.506], [3.715, 3.64, 9.899], [1.222, 7.476, 7.77], [6.362, 3.542, 5.446], [3.753, 7.246, 6.871], [2.174, 0.802, 6.66], [5.68, 6.716, 11.092], [5.979, 4.816, 6.376], [10.334, 9.829, 8.255], [5.356, 10.391, 7.545], [4.13, 4.898, 8.973], [1.809, 9.721, 6.632], [8.537, 0.011, 12.472], [3.609, 3.503, 11.522], [3.577, 0.885, 5.84], [9.139, 1.051, 10.203], [8.799, 5.772, 10.126], [9.016, 5.209, 16.854], [8.545, 7.534, 8.226], [7.616, 5.547, 21.954], [5.135, 4.29, 19.404], [2.364, 6.666, 22.251], [2.329, 6.492, 20.053], [5.322, 0.972, 14.575], [9.366, 1.415, 22.252], [2.347, 1.549, 20.13], [7.614, 8.073, 21.762], [7.915, 5.316, 18.14], [4.114, 4.082, 23.351], [4.106, 2.826, 21.768], [5.865, 8.039, 23.714], [2.364, 1.417, 22.252], [9.595, 4.011, 19.881], [5.866, 6.665, 22.246], [4.114, 9.332, 23.348], [2.367, 5.232, 23.78], [10.254, 2.035, 12.346], [3.217, 2.898, 15.165], [0.611, 8.073, 21.764], [7.668, 7.574, 19.625], [6.075, 9.112, 17.49], [4.107, 1.203, 16.138], [5.868, 5.231, 23.774], [0.613, 2.823, 21.769], [4.594, 7.761, 17.84], [9.067, 1.626, 16.435], [5.866, 1.415, 22.25], [9.365, 2.788, 23.722], [2.362, 8.039, 23.72], [5.865, 10.479, 23.777], [2.366, 10.481, 23.778], [4.114, 0.3, 21.958], [7.614, 2.823, 21.766], [8.681, 6.343, 15.764], [6.776, 10.236, 13.971], [7.529, 4.034, 19.566], [0.52, 2.33, 19.577], [4.143, 6.163, 19.159], [6.738, 9.396, 19.495], [8.308, 0.129, 17.584], [0.614, 9.328, 23.349], [7.615, 9.327, 23.347], [9.366, 10.478, 23.779], [7.85, 1.327, 14.852], [5.819, 1.594, 20.118], [6.032, 6.59, 20.078], [7.561, 0.749, 19.326], [9.435, 6.777, 20.132], [7.616, 0.298, 21.96], [3.755, 4.716, 14.404], [4.118, 2.531, 19.568], [9.364, 8.036, 23.717], [0.505, 5.539, 19.566], [0.85, 8.219, 15.716], [7.616, 4.081, 23.347], [3.494, 2.442, 17.709], [9.364, 5.23, 23.776], [1.712, 3.959, 19.254], [0.616, 4.08, 23.353], [3.181, 5.564, 17.586], [5.864, 2.79, 23.718], [6.845, 9.065, 15.655], [0.616, 0.296, 21.959], [0.617, 5.545, 21.96], [2.364, 2.79, 23.724], [9.367, 6.664, 22.247], [4.106, 8.075, 21.764], [9.348, 1.202, 20.137], [4.114, 5.549, 21.959], [7.861, 7.976, 17.746], [4.07, 6.909, 14.401], [0.321, 2.162, 17.621], [1.372, 9.925, 14.518], [2.972, 8.959, 13.173], [9.162, 8.572, 16.016], [5.784, 8.488, 13.424], [2.741, 7.296, 16.212], [7.734, 2.57, 11.936], [3.025, 10.126, 15.915], [9.074, 3.727, 16.194], [7.653, 2.563, 18.364], [7.126, 4.155, 10.591], [10.145, 0.224, 15.532], [1.867, 7.988, 11.362], [5.412, 0.453, 17.513], [5.653, 4.663, 14.842], [6.559, 2.88, 13.95], [1.863, 3.845, 16.889], [6.846, 6.611, 14.357]]}, "structure_after_r2SCAN": {"cell_angstrom": [10.5, 10.5, 29.0], "elements": "O O O O Si O O Si Si Si O O Si O O O O Si Si O O O O O Si Si O Si O O O O O Si Si Si O Si Si Si Si O O O O O O Si O O O O O O O O O O Si Si Si O O Si O O Si O O O Si O O O Hf O O Hf O O O Hf O O Hf O Hf Hf O O O O Hf Hf Hf O O O Hf Hf O O O O O O O Hf Hf Hf Hf O O Hf Hf O O O O Hf O O Hf Hf O Hf O Hf O O O Hf O O O O O O Hf O O O O O O Y O Y O Y O O O O Ca O Ca O O Ca Y Ca", "tags": "010010111110011101101110100110101000000001110010011010100001000001101110212112121222212221121112211222222211111112221111121121121212121222221211111111111111111111", "positions_angstrom": [[6.782, 2.084, 7.459], [0.483, 9.11, 12.534], [2.41, 1.189, 8.257], [6.141, 0.869, 5.22], [9.414, 8.88, 12.38], [6.708, 7.78, 6.488], [4.391, 7.345, 11.622], [8.889, 1.338, 11.798], [10.409, 5.211, 9.778], [4.386, 7.927, 13.21], [3.878, 4.734, 12.385], [4.824, 8.987, 5.34], [7.979, 6.825, 6.906], [4.865, 2.431, 11.782], [5.172, 5.731, 9.834], [6.787, 7.581, 10.212], [10.348, 5.186, 8.141], [2.451, 0.438, 9.676], [8.344, 7.302, 9.856], [9.706, 1.882, 7.862], [8.706, 8.195, 13.645], [0.924, 6.186, 10.458], [9.194, 8.262, 10.845], [5.014, 4.557, 7.656], [5.21, 0.977, 11.11], [10.426, 5.354, 6.526], [1.465, 5.712, 6.074], [0.799, 2.492, 11.209], [2.106, 9.351, 9.344], [2.702, 5.34, 8.352], [0.062, 3.652, 10.324], [10.083, 3.88, 5.969], [1.222, 1.139, 10.407], [9.359, 0.531, 8.696], [7.016, 2.098, 5.846], [4.957, 0.007, 5.948], [5.346, 5.989, 5.398], [6.513, 0.741, 8.316], [1.21, 9.049, 7.98], [5.143, 7.518, 6.008], [9.977, 2.309, 6.315], [2.311, 5.176, 15.267], [6.0, 0.056, 12.066], [2.167, 2.936, 11.908], [9.336, 6.486, 6.03], [7.905, 10.429, 8.335], [3.788, 0.399, 10.53], [2.366, 6.455, 7.225], [0.948, 1.643, 5.98], [0.124, 5.142, 17.506], [6.069, 1.326, 9.746], [7.331, 5.355, 7.095], [6.593, 5.717, 12.051], [8.602, 1.874, 5.506], [3.711, 3.632, 9.878], [1.222, 7.476, 7.77], [6.362, 3.542, 5.446], [3.753, 7.246, 6.871], [2.174, 0.802, 6.66], [5.75, 6.652, 11.071], [5.979, 4.816, 6.376], [10.334, 9.829, 8.255], [5.356, 10.391, 7.545], [4.13, 4.898, 8.973], [1.809, 9.721, 6.632], [8.61, -0.142, 12.42], [3.632, 3.456, 11.498], [3.577, 0.885, 5.84], [9.144, 1.056, 10.206], [8.804, 5.704, 10.109], [9.107, 4.929, 16.779], [8.545, 7.534, 8.226], [7.753, 5.196, 21.874], [5.314, 3.972, 19.375], [2.501, 6.315, 22.171], [2.464, 6.179, 19.973], [5.624, 1.04, 14.596], [9.503, 1.064, 22.172], [2.484, 1.238, 20.046], [7.751, 7.722, 21.682], [8.048, 5.033, 18.094], [4.251, 3.732, 23.271], [4.243, 2.475, 21.688], [6.002, 7.688, 23.634], [2.501, 1.067, 22.172], [9.738, 3.716, 19.84], [6.003, 6.314, 22.166], [4.251, 8.981, 23.269], [2.504, 4.881, 23.701], [10.3, 1.95, 12.354], [3.416, 2.715, 15.132], [0.748, 7.722, 21.685], [7.807, 7.272, 19.532], [6.201, 8.857, 17.424], [4.33, 1.024, 16.107], [6.005, 4.88, 23.694], [0.75, 2.473, 21.69], [4.725, 7.508, 17.816], [9.275, 1.318, 16.49], [6.003, 1.064, 22.171], [9.502, 2.437, 23.642], [2.499, 7.689, 23.64], [6.002, 10.128, 23.697], [2.503, 10.13, 23.698], [4.251, -0.05, 21.879], [7.751, 2.472, 21.687], [8.817, 6.085, 15.694], [6.874, 10.166, 13.934], [7.654, 3.76, 19.538], [0.672, 2.048, 19.531], [4.3, 5.884, 19.132], [6.882, 9.097, 19.418], [8.488, -0.193, 17.558], [0.752, 8.977, 23.27], [7.752, 8.977, 23.268], [9.503, 10.127, 23.699], [8.156, 1.014, 14.847], [5.937, 1.252, 20.052], [6.198, 6.264, 20.002], [7.697, 0.449, 19.285], [9.566, 6.47, 20.044], [7.752, -0.053, 21.88], [3.965, 4.523, 14.388], [4.264, 2.229, 19.53], [9.501, 7.686, 23.637], [0.63, 5.232, 19.496], [1.029, 7.973, 15.705], [7.754, 3.73, 23.267], [3.649, 2.176, 17.661], [9.501, 4.88, 23.696], [1.862, 3.67, 19.202], [0.752, 3.729, 23.274], [3.401, 5.259, 17.545], [6.001, 2.44, 23.639], [6.952, 8.882, 15.57], [0.752, -0.054, 21.879], [0.754, 5.194, 21.881], [2.501, 2.439, 23.644], [9.504, 6.313, 22.168], [4.243, 7.724, 21.685], [9.511, 0.885, 20.055], [4.251, 5.198, 21.88], [7.946, 7.69, 17.64], [4.224, 6.785, 14.375], [0.468, 1.978, 17.541], [1.556, 9.694, 14.548], [3.088, 8.838, 13.135], [9.309, 8.346, 15.972], [5.895, 8.4, 13.352], [2.908, 7.048, 16.222], [7.775, 2.434, 12.108], [3.308, 9.913, 15.825], [8.98, 3.451, 16.068], [7.8, 2.274, 18.35], [7.13, 3.994, 10.746], [10.373, -0.061, 15.608], [1.96, 7.877, 11.353], [5.639, 0.24, 17.467], [5.846, 4.594, 14.866], [7.228, 2.95, 14.428], [2.064, 3.602, 16.844], [6.945, 6.57, 14.349]]}, "run_times": ["melt and quench of 2 cells with the learned potential PET-MAD, 64 runs (162 atoms): 2,284 to 5,014 s each on 4 vCPUs (AMD EPYC, Intel Xeon).", "r²SCAN relaxation, 128 runs (162 atoms): 101 to 951 s each on 16 vCPUs (AMD EPYC, Intel Xeon).", "HSE06 single point, 4 runs (162 atoms): 421 to 576 s each on 16 vCPUs (AMD EPYC)."]}